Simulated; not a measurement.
{"formula": "La3CrWO6S3", "space_group": "P6_3/m", "property": "vacancy", "of": {"defect": "La vacancy", "charge": 0}, "method": {"name": "r²SCAN supercell, relaxed in a fixed cell", "program": "dft", "known_error": "In 25 pure metals the vacancy's energy was 0.3 eV from the measured one on average and up to 1.1 eV off, and five vacancies other than O's in compounds with a gap were 0.2 to 1.1 eV too low; no alloy or metallic compound was checked, and of magnetic compounds only two oxides, whose O vacancies were 0.3 and 0.9 eV too high."}, "notes": ["It is in an antiferromagnetic supercell of 84 atoms that repeats every 11.0 Å.", "In the compound the chemical potential of La is at most its element's, and wherever it is lower, the vacancy costs less by as much.", "Only the neutral defect was calculated, though in a crystal with a gap a charged one may cost less.", "The values leave out spin–orbit coupling.", "The remaining notes are on the crystal's structure and ground state.", "r²SCAN can choose the wrong magnetic order, or give one to a crystal that really has none."], "caution": "Some of these results are doubtful; see the notes after them.", "values": {"formation_energy_with_its_atom_put_in_its_element_eV": 11.06, "the_same_with_no_atom_moved_eV": 12.62, "element_as": "double hcp La (space group P6_3/mmc)", "change_of_net_moment_muB": 1.0}, "structure": {"cell": {"a": 9.455, "c": 5.553}, "sites": [["La", "6h", 0.4081, 0.0889, 0.25], ["Cr", "2b", 0, 0, 0], ["W", "2c", "1/3", "2/3", 0.25], ["O", "12i", 0.1631, 0.5284, 0.0265], ["S", "6h", 0.0442, 0.8199, 0.25]], "relaxed_in": "r²SCAN", "starting_structure": "a calculated one from the Materials Project"}, "ground_state": {"method": "r²SCAN", "program": "dft", "energy_above_hull_meV_per_atom": 0, "magnetic_order": "antiferromagnetic"}, "notes_on_the_results": {"notes": ["In the unrelaxed cell, electrons or holes crowd the bands, for which our own rough estimate has taken 0.72 eV off. Without such corrections, relaxing gains 2.02 eV.", "Relaxing moves the nearest atoms: 6 O by 0.13 to 0.23 Å outwards.", "The crystal's gap in r²SCAN is 1.95 eV, and the vacancy leaves 3.0 holes in the valence band or near it. Further empty levels lie down to about 0.2 eV under the conduction band. Electrons or holes crowd the band of so small a cell, and an estimate of that, 0.27 eV, has been taken off the energy. Even so, the vacancy's energy can lie 0.5 eV from a lone one's.", "Many real oxides, nitrides and halides trap a hole on one or two anions beside a cation's vacancy, and a functional without exact exchange tends to spread it. So such a vacancy's empty levels may lie much deeper in the gap, and nothing here shows that it is a shallow acceptor.", "A learned potential (PET-OMat) gave DFT its first guess, and found no other low minimum by pushing the atoms around this vacancy. Eight further starting structures for DFT had a new bond between two of the vacancy's anions, or one anion moved into the empty site. Those gave no clearly lower form. Also relaxed: the same site from a starting structure with an anion in the empty site, 0.11 eV higher (its largest move is Cr's 0.23 Å); the same site from a starting structure with an anion in the empty site, 0.16 eV higher, but 0.11 eV lower without our estimates for crowded bands (its largest move is S's 1.59 Å and its shortest new contact is S–S at 2.05 Å); the same site from a starting structure with bonded anions, 0.22 eV higher (its largest move is S's 1.29 Å and its shortest new contact is S–S at 2.05 Å); the same site from a starting structure with an anion in the empty site, 0.25 eV higher; the same site from a starting structure with bonded anions, 1.90 eV higher; the same site from a starting structure with bonded anions, 1.93 eV higher; the same site from a starting structure with bonded anions, 2.13 eV higher; the same site from a starting structure with an anion in the empty site, 2.51 eV higher. A hybrid might put the form with bonded anions lowest, since a functional without exact exchange favours holes that are spread out. HSE with 34.5% exact exchange and spin–orbit coupling puts the Te–Te pair of CdTe's Cd vacancy 0.52 eV under the tetrahedral form (Kavanagh et al., arXiv:2103.00984).", "The remaining notes are on the crystal's structure and ground state.", "Without a U, the gap in r²SCAN of a compound with moments on an open d shell can be several times too narrow."]}, "run_times": {"this_property": ["The learned potential PET-OMat, relaxations of a supercell with a vacancy (83 atoms, 1 defect position): 74 s on 16 vCPUs (AMD EPYC).", "r²SCAN relaxation in a fixed cell, 10 runs (2×2×2 k-mesh, spin-polarised): from 94 s (83 atoms, 10 steps) to 8.2 min (83 atoms, 24 steps) on 16 vCPUs, summing to 43 min.", "r²SCAN single point, 15 runs (spin-polarised): from 24 s (28 atoms, 81 k-points) to 3.9 min (83 atoms, 3×3×3 k-mesh) on 16 vCPUs, summing to 24 min.", "r²SCAN single point (28 atoms, 24 k-points, spin-polarised): 41 s on 4 vCPUs (Intel Xeon).", "Together these used 18 vCPU-hours.", "Its runs, timed or not, include those on the perfect crystal, but not any shared ones behind its element's energy."]}}